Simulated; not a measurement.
{"material": "amorphous Si₆₂Al₃₈ oxynitride with 56% N", "family": "silicate glasses and oxynitrides", "design": {"base": "Al", "second": "Si", "second_percent": 62, "third": null, "third_percent": 0, "fourth": null, "fourth_percent": 0, "nitrogen": 56}, "nominal_atomic_percent": {"Al": 15.74, "N": 32.8, "O": 25.77, "Si": 25.68}, "method": "The learned potential PET-MAD-S 1.6 cooled 6 melts of about 101 atoms (starting temperature 3700 to 4300 K) at 80 to 94 K/ps, with its pressure corrected to DFT's, to 45% of their starting temperature, and then to 300 K in a few ps. r²SCAN+rVV10 then relaxed each glass's atoms and volume at 0 K. Springs kept the hot anions from pairing. So fast a quench leaves more disorder than a real glass has, and the composition may really crystallise or unmix. VASP then calculated the cells in r²SCAN+rVV10 at one k-point, without spin. A cell counts as relaxed if no force is over 0.15 eV/Å. A learned potential proposes how the ions follow a strain or a field, and directions in which it slides are pinned. That can leave one cell's modulus a fifth too high. The moduli are Voigt's averages, an upper bound. Neighbours are counted within 1.32 times the cation's usual distance to its three nearest anions, and their means are over the cations. The mean bond length averages each kind of bond's median. The formation energy is from the elements' crystals and molecules, whose runs had their own cutoff and k-meshes, with no correction. The electrons' responses are plain r²SCAN's. The spectrum is of independent electrons on a finer mesh, with the empty bands raised by HSE06's shift. Tauc's line is fitted where α is 30,000 to 200,000 per cm, and no gap is given where it ends well below the cells' lowest transitions. The index is at 633 nm, from ε∞ in a finite field, with that spectrum's dispersion.", "check_against_measurements": {"summary": "Against measurements on dense films and bulk glasses of oxides and oxynitrides, this method's mean error, and its root-mean-square error in a change, were: density 1% low and 5% (45 cases); Young's modulus 18% low and 21% (29 cases); index 1% high and 3% (34 cases); dielectric constant κ 3% low and 37% (76 cases); Tauc gap 13% low and 23% (31 cases, and 1 with no value). Over amorphous materials of all sorts, they were 1% high and 2% for 50 bond lengths, and 1% high and 13% for 53 coordination numbers. No formation energy or thermal conductivity was compared.", "properties": {"density": {"bar": "met", "least_change_taken_as_resolved": "12%"}, "Young's modulus": {"bar": "missed, with an error in a change of 21% (23% among films), against a bar of 11% and 64% for predicting no change", "least_change_taken_as_resolved": "26%"}, "refractive index": {"bar": "missed, with an error in a change of 4.1% among films, against a bar of 3.5% and 19% for predicting no change", "least_change_taken_as_resolved": "7%"}, "dielectric constant κ": {"bar": "missed, with an error in a change of 37% (45% among films), against a bar of 15% and 90% for predicting no change", "least_change_taken_as_resolved": "45%"}, "Tauc gap": {"bar": "missed, with an error in a change of 23%, against a bar of 9% and 39% for predicting no change", "least_change_taken_as_resolved": "26%"}, "mean bond length": {"bar": "missed, with an error in a change of 2.7% among films, against a bar of 2% and 22% for predicting no change", "least_change_taken_as_resolved": "4%"}, "mean coordination number": {"bar": "missed, with an error in a change of 13% (15% among films), against a bar of 10% and 69% for predicting no change", "least_change_taken_as_resolved": "17%"}}}, "density_g_per_cm3": {"mean": 2.947, "standard_error": 0.017, "cells": 6}, "youngs_modulus_gpa": {"mean": 185.306, "standard_error": 8.088, "cells": 5}, "refractive_index": {"mean": 1.855, "standard_error": 0.009, "cells": 4}, "static_dielectric_constant": {"mean": 8.361, "standard_error": 0.141, "cells": 4}, "tauc_gap_ev": {"mean": 4.817, "standard_error": 0.071, "cells": 4}, "mean_coordination": {"mean": 4.1, "standard_error": 0.036, "cells": 6}, "mean_bond_length_angstrom": {"mean": 1.763, "standard_error": 0.006, "cells": 6}, "formation_energy_ev_per_atom": {"mean": -1.916, "standard_error": 0.015, "cells": 6}, "reuss_lower_bound_on_youngs_modulus_gpa": 174.611, "neighbours": {"Al": {"N": {"number": 2.547, "median_distance_angstrom": 1.884}, "O": {"number": 1.737, "median_distance_angstrom": 1.832}}, "N": {"Al": {"number": 1.216, "median_distance_angstrom": 1.884}, "Si": {"number": 2.035, "median_distance_angstrom": 1.726}}, "O": {"Al": {"number": 1.058, "median_distance_angstrom": 1.832}, "Si": {"number": 1.391, "median_distance_angstrom": 1.643}}, "Si": {"N": {"number": 2.596, "median_distance_angstrom": 1.726}, "O": {"number": 1.391, "median_distance_angstrom": 1.643}}}, "spectrum": {"note": "Near and below the gap it includes the defect states that so fast a quench leaves.", "photon_energy_ev": [3.8, 4.3, 4.8, 5.3, 5.8, 6.3, 6.8, 7.3, 7.8], "epsilon_2": [0.001, 0.011, 0.06, 0.152, 0.313, 0.572, 0.908, 1.36, 1.881]}, "notes_on_the_results": {"remarks": ["Cell 3 gave no elastic constants. They came out unstable, which this method's noise can cause.", "HSE06's highest filled and lowest empty levels at Γ, which may be a defect's, lie 4.23, 4.09, 3.95, 4.32 eV apart in the cells. It puts the six levels on each side of the gap 0.91 eV further apart, on average, than r²SCAN does.", "Tauc's line is fitted to the cells' mean r²SCAN spectrum of independent electrons, raised by that much, where α is 30,000 to 200,000 cm⁻¹. α first reaches 10,000 cm⁻¹ at 5.15 eV and 100,000 cm⁻¹ at 6.45 eV.", "The cells' own indices are 1.874, 1.848, 1.863, 1.834, and those cells' mean density is 2.947 g/cm³."]}, "run_times": ["melt and quench on the learned potential PET-MAD-S 1.6 (with VASP's single points, to correct its pressure), 6 runs (99 to 104 atoms): 4,591 to 7,892 s each on 4 vCPUs (AMD EPYC).", "r²SCAN+rVV10 relaxation in VASP, 6 runs (99 to 104 atoms): 277 to 542 s each on 16 vCPUs (AMD EPYC).", "r²SCAN response to a field in VASP, 4 runs (99 to 104 atoms): 508 to 886 s each on 16 vCPUs (AMD EPYC, Intel Xeon).", "r²SCAN+rVV10 force constants in VASP, 4 runs (99 to 104 atoms): 396 to 541 s each on 16 vCPUs (AMD EPYC, Intel Xeon).", "r²SCAN+rVV10 elastic constants in VASP, 5 runs (99 to 104 atoms): 618 to 875 s each on 16 vCPUs (AMD EPYC, Intel Xeon).", "HSE06 levels in VASP, 4 runs (99 to 104 atoms): 76 to 135 s each on 16 vCPUs (AMD EPYC, Intel Xeon).", "r²SCAN optical spectrum in VASP, 4 runs (99 to 104 atoms): 381 to 486 s each on 16 vCPUs (AMD EPYC).", "r²SCAN+rVV10 elastic constants in VASP, with no result: 495 s on 16 vCPUs (AMD EPYC)."]}